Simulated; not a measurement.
{"formula": "TlGdCu2F8", "space_group": "I422", "property": "magnetic ground state among collinear orders", "method": {"name": "r²SCAN+U (U = 3 eV on Cu)", "program": "dft", "known_error": "It can choose the wrong order, or give one to a crystal that really has none, and on three antiferromagnets of divalent Cu in our tests, r²SCAN with a U made the strongest coupling 1.3 to 1.9 times the measured one. Its competing phases and elements may have used any of our builds. Put on one zero, their energies agreed within 0.13 meV per atom in nine of ten, but about one magnetic run in fifty ended in another state."}, "notes": ["The moments are spins alone, and a site's is that within a sphere whose radius is about 0.4 of its atom's shortest bond.", "The values with spin–orbit coupling rest on a further run, with no atom moved and the spins started along c. All the others leave it out.", "In our tests on five chlorides and bromides, the gap in r²SCAN with a U was up to 1.5 eV too narrow. We have tested no fluoride, whose gap may be several eV too narrow.", "Where Cu is beyond divalent, the gap and the moments can be false: r²SCAN with a U gave both to LaCuO₃, whose films are paramagnetic metals (Wang et al., arXiv:2504.07369, 2025)."], "caution": "Some of these results are doubtful; see the notes after them.", "structure": {"cell": {"a": 5.848, "c": 10.307}, "sites": [["Tl", "2a", 0, 0, 0], ["Gd", "2b", 0, 0, 0.5], ["Cu", "4d", 0, 0.5, 0.25], ["F", "16k", 0.1307, 0.3033, 0.6247]], "relaxed_in": "r²SCAN+U (U = 3 eV on Cu)", "starting_structure": "a calculated one, made by putting other elements into a structure from the Materials Project or the Crystallography Open Database and relaxing it with the learned potential PET-OMat"}, "values": {"magnetic_order": "ferromagnetic", "kind_of_order_is_decided_in_this_method": false, "net_moment_μB_per_formula_unit": 9.0, "magnetisation_T": 0.6, "site_moments_μB": {"Gd": 6.89, "Cu": 0.79, "F": 0.05}, "with_spin_orbit": {"sizes_of_spin_moments_μB": {"Gd": 6.86, "Cu": 0.79}, "net_spin_moment_μB_per_formula_unit": 8.97}, "without_it_on_the_same_k_points": {"sizes_of_spin_moments_μB": {"Gd": 6.89, "Cu": 0.79}, "net_spin_moment_μB_per_formula_unit": 9.0}, "list_of_orders": [{"order": "parallel spins", "energy_meV_per_magnetic_atom": 0}, {"order": "spins opposed in half of the Cu–Cu pairs at 4.14 Å and half at 5.15 Å", "energy_meV_per_magnetic_atom": 0.2}, {"order": "spins opposed in none of the Cu–Cu pairs at 4.14 Å and all at 5.15 Å", "energy_meV_per_magnetic_atom": 0.3}, {"order": "spins opposed in all of the Cu–Cu pairs at 4.14 Å and none at 5.15 Å", "energy_meV_per_magnetic_atom": 0.4}, {"order": "Cu opposed to Gd", "energy_meV_per_magnetic_atom": 1.1}]}, "ground_state": {"method": "r²SCAN+U", "program": "dft", "energy_above_hull_meV_per_atom": 40}, "notes_on_the_results": {"notes": ["By their coarse meshes of k-points, the list's energies can be several meV off.", "The magnetic order is undecided, since the lowest states are too close to rank with confidence. One of them has opposed spins and no net moment, and the values are for another.", "This is the lowest state found from nine collinear starts. The list's distances and energies, per Gd or Cu atom, are from rougher runs with fewer k-points, on the structure relaxed from parallel spins. With the full k-points, and relaxed only where that promised a gain, the best other state lies 0.2 meV per Gd or Cu atom higher. The gap depends on the order: in r²SCAN+U and on the same k-points, another state, with opposed spins and no net moment, has a gap that is 0.07 eV wider. The list leaves out further states, from +0.5 up.", "The electrons with a U may settle in several states, and this is the lowest that a search found in this cell."]}}